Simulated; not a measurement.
{"property": "capture of carriers at a defect's level", "host": "monoclinic HfO₂", "formula": "HfO2", "space_group": "P2_1/c", "defect": "N on a site of O next to Nb on a site of Hf", "symbol": "N_O–Nb_Hf", "level": "(+2/+1)", "lies_on": "site 2 of O's 2 kinds (3 Hf at a mean 2.08 Å in the crystal)", "method": "Every value is calculated by DFT, and not measured, in our plane-wave PAW DFT code. Each is under its method's name: the screened hybrid HSE06; DD-r²SCAN, which is r²SCAN with a share of 1/ε∞ = 0.22 of unscreened exact exchange; the middle-range hybrid HISS; or plain r²SCAN, whose gap is too narrow. The cell has 144 sites, on r²SCAN's lattice, with one mean-value k-point and smooth cutoffs centred on 510 eV (HSE06 and HISS) and 540 eV (DD-r²SCAN and r²SCAN). Each charge's start came from a search of many sites, shapes and spins in r²SCAN and HSE06, on an earlier build. HSE06 relaxed those starts. To find two states that a downhill path joins, one charge's structure is then given the other charge and relaxed. Each method relaxed both states at those spins, and followed each along the line through the minima, with closed shells kept unpolarised. Lower electronic states were searched for at both minima's structures, and not at the other points. The points take a looser SCF tolerance than the default, which moved a test's energy by under 0.2 meV. Where the carrier leaves its orbital on the defect, the difference of the two curves is extended as a straight line. Levels have Kumagai and Oba's correction (Phys. Rev. B 89, 195205), and count from that method's own band edges. The ions beyond the cell are added, as a second vibration that a point charge displaces, to the relaxation energies, Huang–Rhys factors, light, barriers and cross-sections. Cross-sections follow Alkauskas, Yan and Van de Walle (Phys. Rev. B 90, 075202), on each method's anharmonic curves. All take HSE06's electron–phonon coupling with the bands within 26 meV of the edge, uncorrected for the cell's charge, and a point charge's Sommerfeld factor at HSE06's harmonic mean mass. That analysis is by our own code. There is no spin–orbit coupling, dispersion term, vibrational entropy or narrowing of the gap by vibrations.", "lab_check": {"result": "This kind missed most of the marks that were set before it was compared with measurements. Only its levels passed. The figures are HSE06's, mostly for Si, Ge and GaN, and no gate oxide or silicon nitride was checked.", "levels": "Passed in HSE06 and DD-r²SCAN, and missed in the other two. 55 of 57 were found, and missed by 0.13 eV on average (10% of the gap), and by up to 0.67. DD-r²SCAN's missed by 0.13, HISS's by 0.18 and r²SCAN's by 0.28. Differences within a host missed by 0.14 eV, which is 90% of their mean size, though those over 0.2 eV had the right sign in 93% of pairs. The only three in oxides (Ga₂O₃ and ZnO) were all about 0.4 eV too shallow (34 to 71% of their depth). HSE06's gaps of GaN and AlN are 8% too narrow, and the other hybrids' 5 to 16% too wide. Oxides' gaps may be further off.", "relaxation_energies": "Missed. 20 were too large by 0.17 eV on average (53% of the measured mean), as an offset and not a factor, and the other hybrids' were larger still. In GaN about 0.07 eV of that comes from how the measured ones are defined. Changes within a host were good to 28%, and those over 0.1 eV had the right sign in 96% of pairs. Ten phonon energies were 37% too low, largely as they leave out the ions beyond the cell.", "light": "Missed. All 16 energies were too low, by 0.45 eV on average (17%; DD-r²SCAN's missed by 12% and HISS's by 11%) and by up to 1.3 in ZnO, though changes over 0.2 eV within a host all had the right sign. Ten widths in GaN were within 11% on average, but their order was unreliable.", "cross_sections": "Missed badly. 30 of 44 got a value. The 16 that release under three times their relaxation energy were off by a median factor of 10, and by up to 10⁵. The other 14 were off by a median factor of about 6,000, and by up to 10¹⁰ or more, nearly all too low, as were all 7 at attractive centres.", "barriers": "Missed. The cross-sections' own had a value for only 11, which missed by 0.02 eV on average, or as much as their size. Of the 16 classical barriers on the curves, 8 were under 0.1 eV, and the rest were 0.12 to 2.3 eV. So a high barrier or a small cross-section here doesn't show that the real capture is slow."}, "known_error": "A random sample, of 69 levels of 25 defects, was repeated in HSE06 in a cell about twice as large, at one k-point. In gaps over 2 eV the levels moved by 0.3% of the gap on average, the relaxation energies by 1.5% of their mean and the barriers by 5% of theirs. In narrower gaps those were 1.3%, 7% and 27%, the last mostly in a few cases. Cross-sections typically moved under twofold, but at worst by over 10⁵ (in Ge). By the later, fuller set of those repeats, about one in nine distances between the minima, and one in seven Huang–Rhys factors, moved by 10% or more. Searching 26 crossings in all coordinates changed their barriers by about 20% of their mean, and lowered 5 by over 0.1 eV. In a small cell, VASP's HSE06 repeated 172 sums of the two relaxation energies to 0.3% of their mean in the wider gaps, and to 0.5% in the narrower. In one more it ended in another electronic state, and was 55% higher. A barrier that rests on an extended curve is rough. Searching 61 defects again, with three times the random moves, found a lower state at 7 of their 183 stable charges (4%).", "definitions": "Q is the mass-weighted distance along the straight line from the higher charge's minimum (x = 0) to the lower's (x = 1). A charge's relaxation energy is its energy at the other's structure above its own minimum. Its phonon energy is from the cell's curvature along Q about that minimum, and its Huang–Rhys factor counts the phonons in its relaxation. A barrier on the curves is the least classical energy at which the two states meet, with the carrier at its band's edge. Tunnelling or a crossing off the line can make a real activation energy far lower, and a repulsive centre's field adds to it. Marcus's is (released − λ)²/4λ, for the mean relaxation energy λ, where the two are within twofold. A capture is inverted if it releases more than the final charge's relaxation energy. Light's energies are vertical ones, between the level and that band's edge. They're given where they lie in the gap and both charges keep the carrier on the defect, and don't show that it glows. A width is at half height, for a Gaussian. It takes one vibration along the line for all those in the cell, and so is narrower than they would give wherever soft and stiff ones both take part. A cross-section is for direct capture by many phonons alone, into one final structure, and is the coefficient over √(3kT/m), with the density-of-states mass. It leaves out capture through excited or hydrogen-like states, other vibrations, Auger capture and light, so a real one can be far larger. The carrier is taken to be in its band, though many oxides trap holes by themselves. A host's atom between the sites, with an empty site beside it, has sometimes just swung aside by about 1 Å, with its bonds whole. A small v is a vacancy.", "notes_with_values_in_HSE06_unless_they_name_another_method": ["In this host HSE06 traps a hole with no defect, about 0.11 eV from its band's edge. So a defect binds one only by as much as its level is deeper than that.", "Some of these results are doubtful; see the notes after them."], "band_gap_eV": {"HSE06": 5.72, "DD-r²SCAN": 6.58, "HISS": 6.58, "r²SCAN": 4.59}, "level_above_valence_band_eV": {"HSE06": 1.31, "DD-r²SCAN": 1.46, "HISS": 1.7, "r²SCAN": 0.31}, "distance_between_the_minima_u½Å": {"HSE06": 5.89, "DD-r²SCAN": 5.86, "HISS": 5.86, "r²SCAN": 5.78}, "longest_move_of_an_atom_Å": {"HSE06": 1.07, "DD-r²SCAN": 1.06, "HISS": 1.05, "r²SCAN": 1.06}, "part_of_each_relaxation_energy_from_ions_beyond_the_cell_eV": 0.28, "states": [{"charge": 2, "net_spin_μB": 0, "structure_in_HSE06": "One O lies between the sites, with 1 N at 1.45 Å, 1 Nb at 1.95 Å, 3 Hf at 2.64 to 3.02 Å and 7 O at 2.65 to 3.00 Å. One N lies 0.33 Å from a 3-fold site of O, with 1 O at 1.45 Å, 1 Nb at 2.02 Å and 2 Hf at 2.23 to 2.26 Å. One Nb lies on a 7-fold site of Hf, with 6 O at 1.95 to 2.10 Å and 1 N at 2.02 Å. A 3-fold site of O is empty, 1.18 Å from the O, 2.50 Å from the N and 2.20 Å from the Nb. Only an atom's twelve nearest neighbours are counted, and others may be as near as the last.", "relaxation_is_a_rough_one_from_an_extended_curve_in": "r²SCAN", "relaxation_energy_eV": {"HSE06": 2.05, "DD-r²SCAN": 2.04, "HISS": 2.34, "r²SCAN": 1.26}, "phonon_energy_meV": {"HSE06": 61, "DD-r²SCAN": 61, "HISS": 66, "r²SCAN": 56}, "Huang_Rhys_factor": {"HSE06": 32.0, "DD-r²SCAN": 32.0, "HISS": 35.0, "r²SCAN": 21.0}}, {"charge": 1, "net_spin_μB": 1, "structure_in_HSE06": "One N lies on a 3-fold site of O, with 1 Nb at 2.01 Å, 2 Hf at 2.17 to 2.23 Å and 7 O at 2.53 to 2.80 Å. One Nb lies on a 7-fold site of Hf, with 6 O at 1.91 to 2.20 Å and 1 N at 2.01 Å. Those two atoms are 2.01 Å apart.", "relaxation_energy_eV": {"HSE06": 3.3, "DD-r²SCAN": 3.53, "HISS": 3.37, "r²SCAN": 3.53}, "phonon_energy_meV": {"HSE06": 36, "DD-r²SCAN": 37, "HISS": 38, "r²SCAN": 36}, "Huang_Rhys_factor": {"HSE06": 86.0, "DD-r²SCAN": 91.0, "HISS": 85.0, "r²SCAN": 94.0}}], "electron_capture": {"reaction": "N_O–Nb_Hf(+2) + e⁻ → N_O–Nb_Hf(+1)", "centre": "attractive", "energy_released_eV": {"HSE06": 4.41, "DD-r²SCAN": 5.12, "HISS": 4.88, "r²SCAN": 4.27}, "barrier_rests_on_an_extended_curve_in": "HSE06, DD-r²SCAN, HISS and r²SCAN", "barrier_on_the_curves_eV": {"HSE06": 0.02, "DD-r²SCAN": 0.0, "HISS": 0.03, "r²SCAN": 0.02}, "Marcus's_barrier_eV": {"HSE06": 0.28, "DD-r²SCAN": 0.49, "HISS": 0.36}, "emitted_light_eV": {"HSE06": 1.11, "DD-r²SCAN": 1.59, "HISS": 1.51, "r²SCAN": 0.74}, "no_cross_section": "No usable electron–phonon coupling was obtained."}, "hole_capture": {"reaction": "N_O–Nb_Hf(+1) + h⁺ → N_O–Nb_Hf(+2)", "centre": "repulsive", "energy_released_eV": {"HSE06": 1.31, "DD-r²SCAN": 1.46, "HISS": 1.7, "r²SCAN": 0.31}, "Marcus's_barrier_eV": {"HSE06": 0.17, "DD-r²SCAN": 0.16, "HISS": 0.12}, "absorbed_light_that_frees_the_carrier_eV": {"HSE06": 4.61, "DD-r²SCAN": 4.99, "HISS": 5.07, "r²SCAN": 3.84}, "no_cross_section": "No usable electron–phonon coupling was obtained."}, "agreement_between_methods": {"the_level_lies": {"in the gap's lower half": "HSE06, DD-r²SCAN, HISS and r²SCAN"}, "the_lower_barrier_on_the_curves_is": {"the electron's": "HSE06, DD-r²SCAN, HISS and r²SCAN"}, "the_electron's_capture_is": {"inverted": "HSE06, DD-r²SCAN, HISS and r²SCAN"}, "the_hole's_capture_is": {"not inverted": "HSE06, DD-r²SCAN, HISS and r²SCAN"}, "range_of_λ_among_the_hybrids_as_percent_of_its_mean": 7}, "atoms_in_HSE06": {"orbital_that_takes_the_carrier": "By Löwdin's projections at x = 0.44 and one k-point, which can make like atoms differ, it has 55% on N1 (mostly p) and 24% on O1 (mostly p), and 1% on the half of the atoms that is furthest from the defect.", "bonds_and_near_distances_that_change_most_Å_from_+2_to_+1": ["O1–N1 1.450 → 2.640", "Hf4–O1 2.997 → 2.234", "O1–Hf1 2.641 → 2.150", "Hf5–O5 2.337 → 2.170", "O4–Nb1 2.042 → 2.201", "Hf4–O9 2.020 → 2.110"], "columns": "atom | place at x = 0, in Å from the defect's middle | move to x = 1, in Å | moments at x = 0 and 1, in μB | Bader charges likewise", "nearest_atoms": ["N1 | -0.65 -1.05 -0.43 | 0.12 -0.27 -0.10 | 0.00 0.72 | -0.89 -1.18", "Nb1 | 1.24 -0.34 -0.35 | -0.12 0.12 0.07 | 0.00 0.01 | 2.83 2.88", "O1 | -0.50 0.14 0.39 | 0.42 0.98 -0.02 | 0.00 0.07 | -0.85 -1.25", "O2 | 1.77 -1.69 1.05 | -0.04 0.03 0.01 | 0.00 0.00 | -1.35 -1.36", "O3 | 2.66 0.81 -1.26 | -0.03 0.02 0.01 | 0.00 0.00 | -1.36 -1.36", "O4 | 2.11 -1.79 -1.50 | 0.01 0.02 0.01 | 0.00 0.02 | -1.36 -1.38", "O5 | 1.97 0.82 1.23 | 0.22 -0.05 0.08 | 0.00 0.00 | -1.38 -1.37", "O6 | 0.37 0.46 -2.09 | 0.01 -0.08 -0.07 | 0.00 0.01 | -1.33 -1.32", "Hf1 | -1.95 2.33 0.09 | 0.11 0.00 0.02 | 0.00 0.00 | 2.75 2.78", "Hf2 | -1.37 -0.64 -2.50 | 0.00 -0.04 0.01 | 0.00 0.02 | 2.75 2.75", "Hf3 | -1.84 -2.87 0.17 | -0.02 -0.03 -0.01 | 0.00 0.03 | 2.75 2.75", "Hf4 | 0.69 1.96 2.44 | -0.03 -0.07 -0.12 | 0.00 0.00 | 2.76 2.77", "O7 | -1.03 2.88 1.90 | -0.03 0.07 0.09 | 0.00 0.00 | -1.37 -1.36", "O8 | -2.88 -1.82 -1.50 | -0.04 0.00 0.01 | 0.00 0.01 | -1.41 -1.41", "Hf5 | 2.87 -0.71 2.75 | 0.01 0.01 -0.01 | 0.00 0.00 | 2.78 2.77", "O9 | 1.31 3.36 3.76 | -0.02 -0.01 -0.04 | 0.00 0.00 | -1.39 -1.40"]}, "curves_in_HSE06": {"columns": "x | Q in u½Å | the cell's energy in eV above its own minimum, of N_O–Nb_Hf(+2) | of N_O–Nb_Hf(+1). Brackets mark a point that the curve leaves out, as one charge's electrons are changing their state there or before it, and a dash one that wasn't obtained.", "points": ["-0.32 | -1.89 | 2.649 | –", "-0.25 | -1.49 | 1.445 | (4.643)", "-0.18 | -1.06 | 0.634 | (3.780)", "-0.12 | -0.69 | 0.243 | (3.342)", "0.00 | 0.00 | 0.000 | (3.014)", "0.11 | 0.65 | 0.139 | (3.078)", "0.22 | 1.31 | 0.448 | 2.858", "0.33 | 1.96 | 0.801 | 2.137", "0.44 | 2.62 | 1.121 | 1.508", "0.56 | 3.27 | 1.366 | 0.988", "0.67 | 3.93 | 1.523 | 0.571", "0.78 | 4.58 | 1.611 | 0.261", "0.89 | 5.24 | 1.673 | 0.067", "1.00 | 5.89 | 1.761 | 0.000", "1.16 | 6.85 | 2.030 | 0.148", "1.32 | 7.81 | 2.547 | 0.607", "1.49 | 8.78 | 3.370 | 1.404", "1.66 | 9.80 | 4.576 | 2.603"]}, "host_crystal": {"primitive_cell_Å": ["5.1136 0.0000 -0.0068", "0.0000 5.1816 0.0000", "-0.8647 0.0000 5.2237"], "supercell_matrix": [[-1, 2, -1], [1, 2, 1], [2, -1, -1]], "nearest_image_Å": 12.4, "means_over_directions_in_r²SCAN": {"optical_permittivity": 4.55, "static_permittivity": 17.6, "mean_longitudinal_optical_phonon_meV": 83}, "masses_of_one_band_and_valley_in_HSE06": {"electron": {"density_of_states": 1.6, "harmonic_mean": 1.3}, "hole": {"density_of_states": 3.1, "harmonic_mean": 2.7}}}, "notes_on_the_results": {"notes_with_values_in_HSE06_unless_they_name_another_method": ["This N_O–Nb_Hf(+2) lies 0.09 eV above the lowest that was found at that charge, which lies on site 1 of O's 2 kinds (4 Hf at a mean 2.20 Å in the crystal). The level between the two charges' lowest states, which needs a change of site, is at 1.40 eV from the valence band's edge.", "N_O–Nb_Hf(+2) is never the lowest charge (a negative U), by at least 0.13 eV: +3 and 0 are equal at 1.36 eV from the valence band's edge, though their lowest states and its own aren't all on one kind of site.", "At the other charge's structure N_O–Nb_Hf(+2) has a lower electronic state than the one whose values are given: by 0.67 eV in HSE06 (net spin 2 μB), 0.90 eV in DD-r²SCAN (net spin 2 μB) and 0.58 eV in HISS (net spin 0 μB).", "N_O–Nb_Hf(+1) is never the lowest charge (a negative U), by at least 0.17 eV: +3 and 0 are equal at 1.36 eV from the valence band's edge, though their lowest states and its own aren't all on one kind of site.", "In the search for starts this pair at +2 lay above its separated parts at every Fermi level, so there it isn't bound, and would last only while they can't move.", "In HSE06, DD-r²SCAN, HISS and r²SCAN the carrier changes its orbital on the defect between the minima. The curves keep to one orbital, so barriers beyond that change are less sure.", "In HSE06, DD-r²SCAN, HISS and r²SCAN an atom moves by over 0.6 Å, so one straight vibration describes the change only roughly."]}, "run_times": ["HSE06 relaxation and search for lower electronic states in our DFT code, 4 runs (144 atoms): 31 to 66 s each on one H100.", "HSE06 in our DFT code: both charges' relaxations, the points of both curves, and the searches for lower electronic states (144 atoms): 380 s on one H100.", "HSE06 relaxation of the perfect supercell, and band edges in the primitive cell, in our DFT code (144 atoms): 19 s on one H200.", "HSE06 electron–phonon couplings with the band edges in our DFT code (144 atoms): 77 s on one H100.", "DD-r²SCAN in our DFT code: both charges' relaxations, the points of both curves, and the searches for lower electronic states (144 atoms): 517 s on one H100.", "DD-r²SCAN relaxation of the perfect supercell, and band edges in the primitive cell, in our DFT code (144 atoms): 17 s on one H200.", "HISS in our DFT code: both charges' relaxations, the points of both curves, and the searches for lower electronic states (144 atoms): 560 s on one H100.", "HISS relaxation of the perfect supercell, and band edges in the primitive cell, in our DFT code (144 atoms): 49 s on one H200.", "r²SCAN in our DFT code: both charges' relaxations, the points of both curves, and the searches for lower electronic states (144 atoms): 1,621 s on 32 vCPUs (Intel Xeon 6975P-C).", "r²SCAN relaxation of the perfect supercell, and band edges in the primitive cell, in our DFT code (144 atoms): 20 s on 32 vCPUs (AMD EPYC)."]}